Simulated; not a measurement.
{"formula": "LiSrTeBr", "space_group": "R-3m", "property": "Bader charges", "method": {"name": "r²SCAN+rVV10, with Bader's analysis of the density", "program": "our DFT code", "known_error": "In our tests on over 100 crystals, our DFT code's and VASP's mean charges of an element differed by 0.01 e in the median, and by about 0.3 e at most, in perchlorates, where our DFT code's match a calculation with all the electrons."}, "notes": ["A Bader charge is not an oxidation state: in a salt it's usually smaller, and in an alloy it also counts how the atoms share the space.", "Our own script averages the atoms' charges, and gives any maximum of the density on a bond between two like atoms of a non-metal or metalloid to those atoms.", "The values leave out spin–orbit coupling.", "The remaining notes are on the crystal's structure and ground state.", "The gap in r²SCAN+rVV10 is typically 20 to 30% too narrow, by our tests.", "With spin–orbit coupling a gap in r²SCAN+rVV10 is usually too narrow, so it needn't be nearer the real one than the gap without."], "values": {"mean_charges_e": {"Li": 0.88, "Sr": 1.54, "Te": -1.61, "Br": -0.81}, "mean_basin_volumes_Å3": {"Li": 4.1, "Sr": 20.1, "Te": 56.8, "Br": 42.2}}, "structure": {"cell": {"a": 4.65, "c": 39.776}, "sites": [["Li", "6c", 0, 0, 0.1904], ["Sr", "6c", 0, 0, 0.4037], ["Te", "6c", 0, 0, 0.12], ["Br", "6c", 0, 0, 0.2995]], "relaxed_in": "r²SCAN+rVV10", "starting_structure": "a calculated one from the Alexandria database"}, "ground_state": {"method": "r²SCAN+rVV10", "program": "our DFT code", "energy_above_hull_meV_per_atom": 50, "magnetic_order": "none"}, "run_times": {"this_property": ["Our DFT code, r²SCAN+rVV10 single point with Bader charges (8 atoms, 169 k-points): 29 s on 4 vCPUs (Intel Xeon)."]}}